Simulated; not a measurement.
{"formula": "Ni3Bi4", "space_group": "C2/m", "property": "Bader charges", "method": {"name": "r²SCAN, with Bader's analysis of the density", "program": "our DFT code", "known_error": "In our tests on over 100 crystals, our DFT code's and VASP's mean charges of an element differed by 0.01 e in the median, and by about 0.3 e at most, in perchlorates, where our DFT code's match a calculation with all the electrons."}, "notes": ["Sites are numbered by element in the order of the structure's list, and are given only where an element's atoms differ by 0.05 e or more.", "A Bader charge is not an oxidation state: in a salt it's usually smaller, and in an alloy it also counts how the atoms share the space.", "Our own script averages the atoms' charges, and gives any maximum of the density on a bond between two like atoms of a non-metal or metalloid to those atoms.", "Electrons between the atoms, as in an electride, count as an atom's unless the density has a maximum there.", "The values leave out spin–orbit coupling."], "values": {"mean_charges_e": {"Ni": -0.23, "Bi": 0.17}, "charges_of_unlike_sites_e": {"Ni1": -0.14, "Ni2": -0.27}, "mean_basin_volumes_Å3": {"Ni": 14.3, "Bi": 27.0}}, "structure": {"cell": {"a": 12.742, "b": 4.035, "c": 6.939, "beta": 122.19}, "sites": [["Ni", "2a", 0, 0, 0], ["Ni", "4i", 0.2454, 0, 0.2491], ["Bi", "4i", 0.1308, 0, 0.4718], ["Bi", "4i", 0.3745, 0, 0.0451]], "relaxed_in": "r²SCAN", "starting_structure": "a calculated one from the Open Quantum Materials Database"}, "ground_state": {"method": "r²SCAN", "program": "our DFT code", "energy_above_hull_meV_per_atom": 16, "magnetic_order": "none"}, "run_times": {"this_property": ["Our DFT code, r²SCAN single point with Bader charges (7 atoms, 576 k-points): 46 s on 4 vCPUs (AMD EPYC)."]}}